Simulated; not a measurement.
{"formula": "Y3Te2", "space_group": "R-3m", "property": "plasma frequency and Fermi velocity", "method": {"name": "r²SCAN+rVV10", "program": "The DFT code and BoltzTraP2 26.3.1", "known_error": "In our tests on 28 metals, its plasma frequencies missed the measured ones by 13% in the median and were mostly too high, most of all in the magnets Fe and FeSn, at 1.7 and 2.6 times the measured."}, "notes": ["BoltzTraP2 interpolated the bands from 1500 irreducible k-points. The sums over the Fermi surface are at 300 K, without spin–orbit coupling. The plasma frequency is Drude's, unscreened. All electrons are taken to have one mean free path λ, which isn't calculated. Correlations that make electrons heavier are left out.", "These are the figures of the magnetic order that is given, and can change much with that order."], "caution": "The crystal's structure or ground state is in some doubt; see the notes after the results.", "values": {"plasma_frequency_eV": 1.95, "rms_fermi_velocity_1e5_m_per_s": 2.86, "resistivity_times_mean_free_path_1e-16_ohm_m2": 39.4, "lowest_plasma_frequency_eV": 1.79, "highest_plasma_frequency_eV": 2.02, "resistivity_times_mean_free_path_along_best_axis_1e-16_ohm_m2": 35.3, "resistivity_times_mean_free_path_along_worst_axis_1e-16_ohm_m2": 51.0}, "structure": {"cell": {"a": 4.103, "c": 31.622}, "sites": [["Y", "3a", 0, 0, 0], ["Y", "6c", 0, 0, 0.2097], ["Te", "6c", 0, 0, 0.3938]], "relaxed_in": "r²SCAN+rVV10", "starting_structure": "a calculated one from the Alexandria database"}, "ground_state": {"method": "r²SCAN+rVV10", "program": "dft", "energy_above_hull_meV_per_atom": 74, "magnetic_order": "antiferromagnetic", "kind_of_order_is_decided_in_this_method": false}, "notes_on_the_results": {"notes": ["The plasma frequency is 2.02 eV in the ab plane and 1.79 along c, with a root mean square of 1.95. On their own k-mesh, these sums have 0.55 states per eV and atom at the Fermi level.", "The resistivity times λ is 35.3 × 10⁻¹⁶ Ω m² in the ab plane and 51.0 along c, with a harmonic mean of 39.4.", "The remaining notes are on the crystal's structure and ground state.", "The crystal lies 74 meV per atom above another structure of this formula, one from Alexandria in space group Pnma.", "The magnetic order is undecided, since the lowest states are too close to rank with confidence. DFT often gives a metal weak moments that the real one lacks, so this one's may not be real."]}, "run_times": {"this_property": ["r²SCAN+rVV10 single point with band energies, 8 runs (10 atoms, 361 k-points, spin-polarised): from 13 s (bands at 32 k-points) to 3.2 min (bands at 750 k-points) on 16 vCPUs, summing to 8.8 min.", "BoltzTraP2, band interpolation and Boltzmann transport, 4 runs (10 atoms, 12 bands): from 4 s (32 irreducible k-points) to 14 s (1,500 irreducible k-points) on 4 vCPUs (Intel Xeon), summing to 29 s.", "Together these used 2.4 vCPU-hours."]}}